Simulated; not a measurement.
{"formula": "HfNbCAs", "space_group": "P-6m2", "property": "relaxed structure and formation energy", "method": {"name": "r²SCAN", "program": "dft", "known_error": "On compounds other than oxides and halides in our tests, it missed measured formation enthalpies by 0.06 eV per atom and volumes by 1.6% on average. Its competing phases and elements may have used any of our builds. Put on one zero, their energies agreed within 0.13 meV per atom in nine of ten, but about one magnetic run in fifty ended in another state."}, "notes": ["A learned potential took the relaxation's first steps, and DFT finished it. No distortion of lower symmetry was looked for, except any that an order of spins or orbitals brings, so the crystal may be unstable against one.", "The values with spin–orbit coupling rest on a further run, with no atom moved. All the others leave it out.", "The hull is built from a list of measured and predicted phases of these elements, in the same method. Most of those were relaxed by a learned potential and then loosely by DFT, which in a few left the potential's cell as it was.", "In our tests the cohesive energies of 22 transition metals missed by 0.4 eV per atom on average, and a compound carries its elements' errors in proportion.", "The states at the Fermi level are averaged over about 0.1 eV.", "A label such as As1 counts that element's sites, in the structure's order."], "structure": {"cell": {"a": 3.378, "c": 12.129}, "sites": [["Hf", "2g", 0, 0, 0.3453], ["Nb", "2h", "1/3", "2/3", 0.1489], ["C", "2i", "2/3", "1/3", 0.2465], ["As", "1a", 0, 0, 0], ["As", "1d", "1/3", "2/3", 0.5]], "relaxed_in": "r²SCAN", "before_relaxation": {"source": "a calculated one from the Open Quantum Materials Database", "space_group": "P-6m2", "cell": {"a": 3.378, "c": 12.254}, "sites": [["Hf", "2g", 0, 0, 0.3447], ["Nb", "2h", "1/3", "2/3", 0.1494], ["C", "2i", "2/3", "1/3", 0.2468], ["As", "1a", 0, 0, 0], ["As", "1d", "1/3", "2/3", 0.5]]}}, "values": {"formation_energy_eV_per_atom": -0.944, "energy_above_hull_meV_per_atom": 12, "cohesive_energy_eV_per_atom": 6.76, "band_gap_eV": 0.0, "states_at_fermi_level_per_eV_per_atom": 0.2, "unenhanced_sommerfeld_coefficient_mJ_per_K2_per_mol_of_atoms": 0.47, "density_g_per_cm3": 9.93, "volume_Å3_per_atom": 14.98, "magnetic_order": "none", "formation_energy_with_spin_orbit_eV_per_atom": -0.945, "band_gap_with_spin_orbit_eV": 0.0, "states_at_fermi_level_with_spin_orbit_per_eV_per_atom": 0.2, "dimensions_of_bonding": 3, "is_polar": false, "nearest_neighbours_Å": {"Nb–C": 2.28, "Hf–C": 2.29, "Nb–As": 2.66, "Hf–As": 2.71}, "neighbours": {"Hf": "3 C at 2.29 Å, 3 As at 2.71 Å, 3 Nb at 3.08 Å and 7 Hf (6 at 3.38 and 1 at 3.75 Å) [HfC₃As₃ octahedron, angles 77 to 95°]", "Nb": "3 C at 2.28 Å, 3 As at 2.66 Å, 3 Hf at 3.08 Å and 6 Nb at 3.38 Å [NbC₃As₃ octahedron, angles 79 to 95°]", "C": "3 Nb at 2.28 Å and 3 Hf at 2.29 Å", "As1": "6 Nb at 2.66 Å", "As2": "6 Hf at 2.71 Å"}, "lowest_mixture_of_other_formulas": [{"formula": "Hf3C2As", "space_group": "P6_3/mmc", "share_of_atoms": 0.5, "formation_energy_eV_per_atom": -1.114, "structure_is_from": "OQMD"}, {"formula": "Nb3CAs2", "space_group": "P6_3/mmc", "share_of_atoms": 0.5, "formation_energy_eV_per_atom": -0.782, "structure_is_from": "our own calculations"}], "energy_above_that_mixture_meV_per_atom": 4}, "notes_on_the_results": {"notes": ["Through its 3 C and 3 As, Hf shares a face with 1 Hf, edges with 6 Hf and 3 Nb, and corners with 6 Hf (Hf–As–Hf 138°) and 3 Nb. Through its 3 C and 3 As, Nb shares a face with 1 Nb, edges with 3 Hf and 6 Nb, and corners with 3 Hf and 6 Nb (Nb–As–Nb 137°).", "The formation energy is relative to hcp Hf, bcc Nb, graphite and black As (not its usual form).", "The crystal lies 12 meV per atom above another structure of this formula, one from OQMD in space group P-3m1. That structure has a formation energy of −0.956 eV per atom and 15.0 Å³ per atom, and is listed with 8 atoms in its primitive cell. On its own mesh of k-points, that structure's gap is zero in r²SCAN.", "No lower state came from starting with parallel spins.", "It has no gap, as the valence and conduction bands overlap, by at least 0.68 eV.", "With spin–orbit coupling it has no gap, as the valence and conduction bands overlap by at least 0.75 eV. Without it there is none, as they overlap by at least 0.68 eV. The two overlaps come from different k-points, so a change in them needn't all be the coupling's."]}, "run_times": {"relaxation_and_ground_state": ["The learned potential PET-MAD, first guess at the structure, which DFT may not use (8 atoms): 17 s on 4 vCPUs (AMD EPYC).", "r²SCAN single point, 5 runs (8 atoms): from 12 s (363 k-points, spin-polarised, light settings) to 40 s (900 k-points) on 4 vCPUs, summing to 1.9 min.", "r²SCAN relaxation (8 atoms, 363 k-points, 5 steps): 18 s on 4 vCPUs (AMD EPYC).", "r²SCAN single point with band energies, 3 runs (8 atoms, 576 k-points): from 33 s (bands at 24 k-points) to 61 s (bands at 180 k-points) on 4 vCPUs (Intel Xeon), summing to 2.1 min.", "r²SCAN single point with band energies (8 atoms, 576 k-points, bands at 471 k-points): 19 s on 16 vCPUs (AMD EPYC).", "r²SCAN single point with density of states (8 atoms, 243 k-points, 1,944-point k-mesh for the density of states): 27 s on 4 vCPUs (Intel Xeon).", "r²SCAN+SOC single point with density of states (8 atoms, 243 k-points, 1,944-point k-mesh for the density of states): 22 s on 16 vCPUs (AMD EPYC).", "r²SCAN+SOC single point with band energies (8 atoms, 243 k-points, bands at 12 k-points): 41 s on 4 vCPUs (Intel Xeon).", "Together these used 34 vCPU-minutes."]}}